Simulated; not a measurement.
{"formula": "TmCu3Fe4O12", "space_group": "Im-3", "property": "refractive index and optical absorption", "method": {"name": "r²SCAN+U by independent particles, moved to HSE06's gap, without excitons, local fields, phonons or spin–orbit coupling", "program": "our DFT code", "known_error": "We have no test on magnets or with 4f electrons held in the core, and in our tests on 54 other crystals with direct gaps over 1.2 eV, it missed the refractive index measured below the gap by 3% on average."}, "notes": ["The onsets share the error of HSE06's gap. In our tests on 44 magnetic insulators of 3d metals, HSE06 missed the measured gap, mostly an edge of absorption, by 0.7 eV on average, and was usually too wide.", "The remaining notes are on the crystal's structure and ground state.", "The measured crystal that matches it was made under high pressure, and may be only metastable at normal pressure.", "Tm is calculated as trivalent, with its 4f electrons held in the core, so their moment and levels are left out. Its PAW file is pslibrary's, regenerated with an added f projector that was set by agreement with VASP.", "r²SCAN binds monovalent Cu in oxides too weakly against divalent Cu and the metal, by about 0.1 eV for each Cu atom in our test against measurement. So it makes Cu₂O unstable against CuO and Cu, though the real one is stable. Tm's empty 4f level may really lie below the conduction band, and narrow the gap.", "In our tests on oxides, the gap in r²SCAN with a U missed measured ones by 0.5 eV on average, and was about as often too wide as too narrow.", "r²SCAN+U can choose the wrong magnetic order, or give one to a crystal that really has none."], "caution": "Some of these results are doubtful; see the notes after them.", "structure": {"cell": {"a": 7.348}, "sites": [["Tm", "2a", 0, 0, 0], ["Cu", "6b", 0, 0.5, 0.5], ["Fe", "8c", 0.25, 0.25, 0.25], ["O", "24g", 0, 0.1641, 0.3071]], "relaxed_in": "r²SCAN+U (U = 2.5 eV on Fe)", "starting_structure": "a measured one from the Crystallography Open Database"}, "values": {"refractive_index_at_long_wavelengths": 2.85, "electronic_permittivity": 8.14, "refractive_index_at_589_nm": 4.23, "abbe_number": null, "onset_of_direct_absorption_at_1_per_μm_eV": 2.03, "onset_above_band_gap_eV": 0.0, "onset_of_direct_absorption_at_10_per_μm_eV": 2.16, "direct_absorption_at_589_nm_per_μm": 4.4, "efficiency_of_an_ideal_solar_cell_0.5_μm_thick_by_direct_absorption_percent": 22.0}, "ground_state": {"method": "r²SCAN+U", "program": "our DFT code", "energy_above_hull_meV_per_atom": 39, "magnetic_order_without_4f_moments": "antiferromagnetic"}, "notes_on_the_results": {"notes": ["Every transition is moved up by 1.08 eV, which makes the least direct gap 2.03 eV, as in HSE06. That is also its band gap.", "The transition across r²SCAN+U's least direct gap is weak: its Kane energy 2|p|²/m is 0.20 eV, as a mean over polarisations. Several states lie at each end, and the Kane energy is summed over those at one end. The first transition at that point whose mean Kane energy is 1 eV or more lies 0.25 eV higher.", "Up to 9 eV, the mean ε₂, smoothed, has peaks of 16 at 2.4 eV, 7.8 at 4.2 eV and 11 at 5.3 eV.", "Light of 589 nm lies above the direct gap, so the index there is the real part of a complex one, which we haven't tested and which can change fast with the wavelength. The index doesn't rise from 656 nm to 486, where it is 3.55 and 2.72, so it has no Abbe number.", "Sunlight (AM1.5G) offers 14.0 mA/cm² above the band gap of 2.03 eV, of which a film 500 nm thick on a mirror, with no reflection at its front, absorbs 13.8. With only the radiative loss of a perfect absorber with that gap, a film's efficiency would be 22.0%. That is as uncertain as the absorption near the edge.", "The shift exceeds the gap that it corrects, so the strength of the absorption near the edge is uncertain. Where that absorption is strong, the index is uncertain too, even at long wavelengths. In a magnet one shift for all transitions is crude, and those within an ion's own shell, which colour many such crystals, are missing. The 4f electrons of Tm are held in the core, so every transition from or to them is missing, and the real crystal can absorb light below these onsets."]}, "run_times": {"this_property": ["Our DFT code, HSE06 single point with band energies (40 atoms, 3×3×3 k-mesh, bands at 4 k-points, spin-polarised): 6.6 min on 32 vCPUs (AMD EPYC).", "Our DFT code, r²SCAN+U single point with independent-particle optics, 2 runs (40 atoms, 5×5×5 k-mesh, spin-polarised): 32 s (1 k-point for the optics, 98 empty bands) and 15 min (147 empty bands) on 16 vCPUs (AMD EPYC).", "Together these used 7.6 vCPU-hours."]}}